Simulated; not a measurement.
{"formula": "Ba2SnO4", "space_group": "I4/mmm", "property": "point defect", "of": {"defect": "Cl on O's site", "site": ["O", "4e", 0, 0, 0.1552]}, "method": {"name": "HSE06 supercell at one k-point, with the atoms held where r²SCAN left them after a search in PBEsol, and corrected for its size", "program": "VASP 6.6.1, with our DFT code for the band gap and the permittivities, and pydefect 0.10.1 for the correction", "known_error": "Twenty donors' levels were 0.13 eV from measured ones on average, but the eight deeper than 0.1 eV were 0.3 off and the worst 1.2."}, "notes": ["VASP then ran HSE06 on three of the defect's structures and on the perfect cell, with the atoms held. Those are the states that were stable in r²SCAN or might become so, and the hybrid hasn't tested any other charge. The valence-band top is the perfect cell's highest level, moved by r²SCAN's step from its k-point to the true top, and the gap of 4.4 eV is HSE06's by our DFT code. These values leave out spin–orbit coupling, which hardly changes the ground state's gap.", "Only the nearest neighbours are listed, so longer bonds may be left out.", "The remaining notes are on the crystal's structure and ground state.", "The gap in r²SCAN is typically 20 to 30% too narrow, by our tests."], "caution": "Some of these results are doubtful; see the notes after them.", "values": {"host_band_gap_eV": 4.37, "stable_charges": null, "transition_levels": [{"charges": "+1/-1", "above_valence_band_eV": null, "below_conduction_band_eV": null}]}, "structure": {"cell": {"a": 4.159, "c": 13.311}, "sites": [["Ba", "4e", 0, 0, 0.3538], ["Sn", "2a", 0, 0, 0], ["O", "4c", 0, 0.5, 0], ["O", "4e", 0, 0, 0.1552]], "relaxed_in": "r²SCAN", "starting_structure": "a measured one from the Crystallography Open Database"}, "ground_state": {"method": "r²SCAN", "program": "our DFT code", "energy_above_hull_meV_per_atom": 0, "magnetic_order": "none"}, "notes_on_the_results": {"notes": ["Charges from +1 to −1 were calculated, in a supercell of 63 atoms whose images lie 11.1 Å apart. There, at one k-point, VASP relaxed eight defect structures with PBEsol, and then, with r²SCAN, the best at each charge that the defect held. A relaxation stops, often at its first step in the second functional, once it is predicted to gain under 4 meV more in the first or 8 meV in the second, and that gain is counted. One that runs out of steps may have up to 50 meV left. The size correction (after Kumagai and Oba) uses a static permittivity of 12.9 to 19.6 by axis. Of two sites it is on the one that is lowest at a charge of +1, by 2.11 eV in PBEsol. Its other charges were started only there, and on another site its levels may differ.", "As the Fermi level rises through the gap, the defect's charge seems to go from +1 to −1. (+1/−1) isn't settled: at a charge of 0, the study in r²SCAN traps its electron, and the hybrid binds it less than that study does, and by under 0.6 eV if at all, on a structure from that study. Whatever that state's energy, the charges +1 and −1 cross 4.35 eV above the valence-band top and 0.02 eV below the conduction-band bottom, so the donor level is at least that deep. The charge of −1 may not be stable at all, since the state at a charge of 0 may lie lower.", "Counting from the valence-band top, the study from r²SCAN's energies, in the same gap, has (+1/0) at 3.97 eV. Not all of that study's levels are settled.", "At a charge of +1, it has 1 Sn at 2.54 Å, 5 Ba at 2.78 to 3.08 Å and 4 O at 3.05 Å, where O had 1 Sn at 2.07 Å, 5 Ba at 2.64 to 2.94 Å and 4 O at 2.93 Å. At a charge of −1, it has 5 Ba at 2.68 to 3.07 Å and 1 Sn at 2.71 Å, where O had 1 Sn at 2.07 Å and 5 Ba at 2.64 to 2.94 Å, and lies 0.4 Å off the site.", "The study in r²SCAN traps an electron 0.41 eV from the conduction-band bottom, at a charge of 0. Methods can differ by half an eV or more on such a carrier, even on one structure.", "These further numbers aren't settled. A state at a charge of 0 isn't counted, since a carrier is bound less than in the study in r²SCAN. If it is counted, then by HSE06's own states, at +1, 0 and −1, (+1/0) lies 0.01 eV inside the conduction band.", "No starting structure put a second electron into the first one's distortion, so a state with two may lie lower than any here, which would deepen its level or add one.", "HSE06 often makes so wide a gap too narrow, by a few tenths of an eV or, in the widest, by over 2 eV, so levels may lie further from one edge or both than is given, and one just inside the true gap may be missed."]}, "run_times": {"this_property": ["Our DFT code, r²SCAN single point (7 atoms, 72 k-points): 4 s on 4 vCPUs (Intel Xeon).", "Our DFT code, HSE06 single point with band energies (7 atoms, 75 k-points, bands at 4 k-points): 42 s on 16 vCPUs (Intel Xeon).", "Our DFT code, r²SCAN single point with band energies (7 atoms, 147 k-points, bands at 4 k-points): 4 s on 4 vCPUs (Intel Xeon).", "Our DFT code, r²SCAN DFPT Γ-point phonons, permittivity and Born charges with their ground state (7 atoms, 72 k-points, 72-point k-mesh for the field's response in a reduced basis): 4.4 min on 4 vCPUs (Intel Xeon).", "pydefect, finite-size charge corrections, 13 runs: 2 to 3 s each on 4 vCPUs, summing to 32 s.", "Its runs, timed or not, include those on the perfect crystal, and the semilocal search for the defect's structures."]}}